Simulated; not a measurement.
{"formula": "Fr2VSe2S", "space_group": "C2/m", "property": "relaxed structure and formation energy", "method": {"name": "r²SCAN+rVV10", "program": "dft", "known_error": "On compounds with a large volume per atom in our tests, it missed measured formation enthalpies by 0.06 eV per atom and volumes by 1.7% on average."}, "notes": ["DFT took every step of the relaxation. No distortion of lower symmetry was looked for, except any that an order of spins or orbitals brings, so the crystal may be unstable against one.", "The values with spin–orbit coupling rest on a further run, with no atom moved. All the others leave it out.", "The hull is built from a list of measured and predicted phases of these elements, in the same method. Most of those were relaxed by a learned potential and then loosely by DFT, which in a few left the potential's cell as it was.", "A label such as Fr1 counts that element's sites, in the structure's order.", "Our list of phases has no other structure of this formula, so none was compared.", "Nearly all the compounds of Fr from which the hull is built are copies of like elements' compounds, so a missing competing phase is likelier than usual.", "Francium has no stable isotope, so this crystal is radioactive."], "caution": "Some of these results are doubtful; see the notes after them.", "values": {"formation_energy_eV_per_atom": -1.3, "energy_above_hull_meV_per_atom": 8, "band_gap_eV": 0.95, "gap_is_direct": false, "least_direct_gap_eV": 1.0, "density_g_per_cm3": 5.14, "volume_Å3_per_atom": 37.0, "magnetic_order": "none", "list_of_orders": [{"order": "no moments", "energy_meV_per_magnetic_atom": 0}, {"order": "parallel spins (0.9 μB on V)", "energy_meV_per_magnetic_atom": 179}], "formation_energy_with_spin_orbit_eV_per_atom": -1.302, "band_gap_with_spin_orbit_eV": 0.95, "least_direct_gap_with_spin_orbit_eV": 1.0, "dimensions_of_bonding": 3, "is_polar": false, "nearest_neighbours_Å": {"V–S": 2.23, "V–Se": 2.28, "Fr–Se": 3.63}, "neighbours": {"Fr1": "5 Se (2 at 3.63, 1 at 3.70 and 2 at 3.74 Å) and 2 S at 3.63 Å", "Fr2": "5 Se at 3.69 to 3.85 Å and 2 S at 3.85 Å", "V": "2 S at 2.23 Å, 2 Se at 2.28 Å and 1 V at 2.73 Å [VS₂Se₂ tetrahedron, angles 104 to 112°]", "Se1": "1 V at 2.28 Å and 5 Fr (2 at 3.63, 1 at 3.69 and 2 at 3.76 Å)", "Se2": "1 V at 2.28 Å and 5 Fr (2 at 3.70, 2 at 3.74 and 1 at 3.85 Å)", "S": "2 V at 2.23 Å (76° apart) and 4 Fr (2 at 3.63 and 2 at 3.85 Å)"}, "lowest_mixture_of_other_formulas": [{"formula": "Fr3VSe4", "space_group": "Pnma", "share_of_atoms": 0.667, "formation_energy_eV_per_atom": -1.274, "structure_is_by_analogy": true}, {"formula": "Fr3VS4", "space_group": "Pnma", "share_of_atoms": 0.222, "formation_energy_eV_per_atom": -1.396, "structure_is_by_analogy": true}, {"formula": "VS", "space_group": "P6_3/mmc", "share_of_atoms": 0.111, "formation_energy_eV_per_atom": -1.338, "structure_is_from": "the Materials Project"}], "energy_above_that_mixture_meV_per_atom": 8}, "structure": {"cell": {"a": 14.323, "b": 7.454, "c": 10.356, "beta": 126.57}, "sites": [["Fr", "4i", 0.0781, 0, 0.3466], ["Fr", "4i", 0.2837, 0, 0.1793], ["V", "4i", 0.4018, 0, 0.8448], ["Se", "4i", 0.2181, 0, 0.7764], ["Se", "4i", 0.3998, 0, 0.6233], ["S", "4g", 0, 0.2636, 0]], "relaxed_in": "r²SCAN+rVV10", "before_relaxation": {"source": "a guess, made by putting other elements into another crystal's structure, with its cell estimated from like compounds, by learned potentials and a fit to DFT's volumes", "space_group": "C2/m", "cell": {"a": 14.782, "b": 7.585, "c": 10.611, "beta": 127.45}, "sites": [["Fr", "4i", 0.0753, 0, 0.3459], ["Fr", "4i", 0.2891, 0, 0.187], ["V", "4i", 0.3988, 0, 0.8436], ["Se", "4i", 0.2179, 0, 0.7784], ["Se", "4i", 0.3946, 0, 0.6227], ["S", "4g", 0, 0.2636, 0]]}}, "notes_on_the_results": {"notes": ["Through its 2 Se and 2 S, V shares an edge with 1 V. That count leaves out Fr.", "The formation energy is relative to bcc Fr (a calculated form, as the solid has never been made), bcc V, trigonal Se and orthorhombic S₈.", "The relaxed crystal is itself among the listed phases, one built by analogy with a form of Cs₂VSe₂S.", "This is the lowest state found from three collinear starts. The list's distances and energies, per V, are from rougher runs with fewer k-points, on the structure relaxed from parallel spins. In the list, the state at +179 is a metal.", "The band gap is indirect, from the zone-boundary point k = (0.5, 0.5, −0.5) to Γ. The least direct gap lies at a point near k = (0, 0.44, 0). Here k is in the reciprocal axes of the conventional cell.", "At its size, the gap in r²SCAN+rVV10 is typically 20 to 40% too narrow, by our tests, and can be under half the real one."]}, "run_times": {"relaxation_and_ground_state": ["r²SCAN+rVV10 single point, 3 runs (12 atoms): from 46 s (36 k-points, light settings) to 3.4 min (24 k-points, spin-polarised) on 4 vCPUs (Intel Xeon), summing to 5.5 min.", "r²SCAN+rVV10 single point, 3 runs (12 atoms): from 20 s to 85 s (both of those: 36 k-points, spin-polarised, light settings) on 16 vCPUs (Intel Xeon), summing to 2.2 min.", "r²SCAN+rVV10 relaxation, 5 runs (12 atoms): from 54 s (96 k-points, 2 steps) to 5.9 min (45 k-points, spin-polarised, 9 steps) on 16 vCPUs (Intel Xeon), summing to 16 min.", "r²SCAN+rVV10 single point with band energies, 2 runs (12 atoms, 60 k-points): 19 s (bands at 43 k-points) and 26 s (bands at 106 k-points) on 16 vCPUs (AMD EPYC).", "r²SCAN+rVV10+SOC single point with band energies (12 atoms, 36 k-points, bands at 13 k-points): 2.1 min on 16 vCPUs (Intel Xeon).", "Together these used 6.0 vCPU-hours."]}}